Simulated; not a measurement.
{"formula": "ErCoO3", "space_group": "Pnma", "property": "effective masses", "method": {"name": "r²SCAN+U without spin–orbit coupling or phonons, as the bare bands' conductivity masses, averaged over each edge's carriers at 300 K", "program": "Our DFT code and BoltzTraP2 26.3.1"}, "notes": ["A carrier's mass is the harmonic mean over directions.", "The distance to the next band is the least at one k-point, among the states within 0.1 eV of the edge.", "Real 4f levels, which are left out, can lie within the gap, and then take the place of a band edge.", "Coordinates of k are in the reciprocal axes of the conventional cell.", "The remaining notes are on the crystal's structure and ground state.", "Er is calculated as trivalent, with its 4f electrons held in the core, so their moment and levels are left out. Its PAW file is pslibrary's, regenerated with an added f projector that was set by agreement with VASP.", "In a compound of low-spin Fe, Co or Ni without moments, the gap in r²SCAN+U can be too wide as well as too narrow."], "caution": "Some of these results are doubtful; see the notes after them.", "values": {"electron_mass_mₑ": 1.4, "electron_masses_by_direction_mₑ": {"along c": 0.99, "along a": 0.99, "along b": 17}, "electron_density_of_states_mass_mₑ": 3.3, "effective_density_of_conduction_states_at_300_K_per_cm3": 1.5e+20, "conduction_bottom_at": "Γ", "distance_to_the_next_conduction_band_eV": 0.0, "hole_mass_mₑ": 6.1, "hole_masses_by_direction_mₑ": {"along a": 4.7, "along b": 6.0, "along c": 8.8}, "hole_density_of_states_mass_mₑ": 18, "effective_density_of_valence_states_at_300_K_per_cm3": 1.9e+21, "valence_top_at": "zone-boundary point k = (0.5, 0, 0.5)", "distance_to_the_next_valence_band_eV": 0.0}, "structure": {"cell": {"a": 5.401, "b": 7.308, "c": 5.083}, "sites": [["Er", "4c", 0.0734, 0.25, 0.5205], ["Co", "4a", 0, 0, 0], ["O", "4c", 0.4703, 0.25, 0.3968], ["O", "8d", 0.1981, 0.5515, 0.3081]], "relaxed_in": "r²SCAN+U (U = 2.3 eV on Co)", "starting_structure": "a measured one from the Crystallography Open Database"}, "ground_state": {"method": "r²SCAN+U", "program": "our DFT code", "energy_above_hull_meV_per_atom": 0, "magnetic_order_without_4f_moments": "none"}, "notes_on_the_results": {"notes": ["Two bands meet at the valence top, to within 5 meV.", "HSE06 puts the valence top near k = (0, 0.25, 0.23), so the holes' masses may differ from these.", "The remaining notes are on the crystal's structure and ground state.", "Learned potentials relaxed some other structures of this formula and put them higher, and DFT didn't calculate them, so one may still be lower."], "on_the_method": {"known_error": "We have no test on bands as narrow as its holes', whose masses depend strongly on the functional and the U, and whose real carriers often hop as small polarons."}}, "run_times": {"this_property": ["Our DFT code, r²SCAN+U single point with band energies, 5 runs (20 atoms, 200 k-points): from 12 s (bands at 60 k-points) to 31 s (bands at 320 k-points) on 16 vCPUs (AMD EPYC), summing to 1.9 min.", "Our DFT code, r²SCAN+U single point with band energies (20 atoms, 200 k-points, bands at 1 k-point): 25 s on 4 vCPUs (AMD EPYC).", "BoltzTraP2, band interpolation and Boltzmann transport (20 atoms, 12 bands, 558 irreducible k-points): 9 s on 4 vCPUs (AMD EPYC).", "Together these used 32 vCPU-minutes."]}}